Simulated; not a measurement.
{"formula": "KNO3", "space_group": "Pnma", "property": "lattice thermal conductivity", "of": {"temperature_K": 300}, "method": {"name": "the phonons' Boltzmann equation with three-phonon, four-phonon and isotope scattering, and wave-like tunnelling between branches, on forces from r²SCAN", "program": "The DFT code, phono3py 4.13 and FourPhonon 1.3, with our own scripts for the force constants", "known_error": "In our tests near 300 K, some in PBEsol, crystals that were too anharmonic for this method or had imaginary modes came out at 0.3 to 4 times the measured value."}, "notes": ["The crystal is taken as perfectly ordered, and any mixing of its elements on one kind of site, as in a solid solution, would usually lower the conductivity, and greatly if their masses differ widely.", "An element's sites are numbered in the order in which the structure lists them.", "Wavevectors q are in the reciprocal axes of the conventional cell.", "The remaining notes are on the crystal's structure and ground state.", "The gap in r²SCAN is typically 20 to 30% too narrow, by our tests."], "caution": "Some of these results are doubtful; see the notes after them.", "structure": {"cell": {"a": 7.114, "b": 5.753, "c": 7.058}, "sites": [["K", "4c", 0.1419, 0.25, 0.0962], ["N", "4c", 0.135, 0.25, 0.6387], ["O", "4c", 0.2469, 0.25, 0.5021], ["O", "8d", 0.0798, 0.0615, 0.7085]], "relaxed_in": "r²SCAN", "starting_structure": "a calculated one from the Materials Project"}, "values": {"conductivity_W_per_m_K": null}, "ground_state": {"method": "r²SCAN", "program": "dft", "energy_above_hull_meV_per_atom": 15, "magnetic_order": "none"}, "notes_on_the_results": {"notes": ["The conductivity isn't settled, since at 300 K the calculated widths of its phonons are on average 78.7% of their frequencies, counting none as over 100%, and we trust this perturbation theory only up to 8%. Without four-phonon scattering, whose calculated rates are unsure once they are so high, the mean width would be 13.5%. The fitted force constants give no imaginary phonon.", "The solution itself came to 1.37 W/(m K), as a mean over directions. That and the figures below may be far off, and count as no values. In our tests, crystals that were too anharmonic mostly came out at 0.4 to 0.9 times their measured conductivities, but CuI at 4 times. The force constants were fitted to the forces in 70 randomly displaced supercells, with Born charges found by perturbation theory with r²SCAN.", "By direction, the solution came to 0.80 W/(m K) along a, 2.18 along b and 1.15 along c.", "The heat capacity is 1.94 MJ/(m³ K). In displacements as large as classical thermal motion's, the cubic forces are 15% of the harmonic ones. The strongest bonds set that figure, which says little of a loosely held atom. Over all the modes, most of which carry little heat, the phonons' widths are on average 78.7% of their frequencies, and would be 13.5% without four-phonon scattering. Four-phonon collisions make 68% of the scattering of those that carry the heat.", "Half of the heat is carried by phonons below 30 cm⁻¹, and nine tenths below 171, in a spectrum that reaches 1470 and whose widest gap runs from 202 to 719. Half is carried by free paths of over 0.56 nm, in modes that hold 0.36% of the heat capacity. Half is carried by phonons that are faster than 1.8 km/s, and half by those that live longer than 0.27 ps. These medians follow whichever modes still carry the heat, so more scattering can raise them. Those figures are of the mean over directions. In the worst one, half of the heat is carried by modes that hold 0.10% of the heat capacity, and the carriers' velocities have a median component that way of 1.7 km/s, and their lifetimes a median of 0.68 ps. In the best, those are 1.9%, 1.1 km/s and 0.08 ps.", "By frequency, in steps of 20 cm⁻¹ from zero, the shares of the heat are 33, 27, 6, 6, 6, 4, 2, 4, 7 and 5%, with 1% above 200. By branch, counted from the lowest at each wavevector, the first 6 carry 5, 41, 18, 1, 2 and 1%, and the other 54 together 32%.", "These are the 8 modes with the largest shares of the heat on this mesh of 343 wavevectors, each with its number of equivalent wavevectors, its frequency, speed and lifetime, and their joint share: branch 2 at q = (0, 0, 1/7), ×2, 15 cm⁻¹, 2.2 km/s, 4.0 ps, 9.6%; branch 2 at q = (1/7, 0, 1/7), ×4, 18 cm⁻¹, 1.8 km/s, 2.7 ps, 8.1%; branch 3 at q = (1/7, 0, 0), ×2, 19 cm⁻¹, 2.7 km/s, 1.7 ps, 6.1%; branch 2 at q = (1/7, 0, 0), ×2, 15 cm⁻¹, 2.2 km/s, 2.5 ps, 5.9%; branch 3 at q = (0, 0, 1/7), ×2, 25 cm⁻¹, 3.5 km/s, 0.64 ps, 4.0%; branch 3 at q = (1/7, 0, 1/7), ×4, 32 cm⁻¹, 3.3 km/s, 0.27 ps, 2.6%; branch 2 at q = (2/7, 0, 0), ×2, 29 cm⁻¹, 2.1 km/s, 1.4 ps, 2.4%; branch 3 at q = (0, 1/7, 0), ×2, 31 cm⁻¹, 3.3 km/s, 0.31 ps, 2.2%. The modes nearest Γ also stand for the longer waves that the mesh misses, so their shares, and those of the lowest frequencies, depend on the mesh. The four-phonon rates are sampled at random, so the lifetime and share of a mode that is scattered mostly that way can be far off.", "It would be 14% higher without four-phonon scattering, the same with one isotope of each element, and the same by relaxation times. Tunnelling between modes gives 98% of it, or 1.3 W/(m K), which is left out of the shares of the heat above. In grains of 100 nm, whose walls scatter every phonon, it is 1.37 W/(m K), or 100% as much. That includes 1.3 W/(m K) of tunnelling, which was calculated again with the walls' scattering added to the modes' widths. Of the heat in those grains, tunnelling aside, half is carried below 31 cm⁻¹ and nine tenths below 173, and the lowest three branches carry 63%. With tunnelling, the conductivity within such a grain is 0.80 W/(m K) along a, 2.18 along b and 1.15 along c. Tunnelling isn't calculated again for the mean values without four-phonon scattering and with one isotope of each element, but is held at 1.3 W/(m K).", "By the fitted force constants, the lowest optical mode at Γ is 50 cm⁻¹, with 100% of its kinetic energy on O (94% on O2); and the lowest mode of the waves that double the cell, at q = (0, 0, 1/2), is 30 cm⁻¹, with 73% of its kinetic energy on O (62% on O2 and 11% on O1) and 17% on K. Under 40 cm⁻¹ the fit can be off by tens of cm⁻¹, and can hide a weak instability. A mode can be low because its atoms are heavy, so these shares needn't show which atom is held most loosely.", "At 300 K its phonons are strongly damped. Heat then also shifts their frequencies, which is left out, and can change the value by a third or more. The widths and the four-phonon share may be too high, and the conductivity too low, since the crystal has stiff bonds, with phonons up to 1470 cm⁻¹, and where such bonds swing, as in a molecular ion, this method can overstate four-phonon scattering.", "A separate calculation of its harmonic spectrum, by frozen waves, found no imaginary mode at its own wavevectors.", "The remaining notes are on the crystal's structure and ground state.", "The crystal's relaxation moved far from the starting structure.", "The crystal lies 15 meV per atom above another structure of this formula, a measured one (COD 9012754) in space group Pnma too but with its atoms arranged differently."]}, "run_times": {"this_property": ["Drawing of randomly displaced supercells: 3 s on 4 vCPUs (AMD EPYC).", "r²SCAN single point, 72 runs: from 5 s (80 atoms, 4 k-points) to 40 s (100 atoms, 2×2×2 k-mesh) on 16 vCPUs, summing to 17 min.", "r²SCAN single point, 2 runs (60 atoms, 4 k-points): 9 s each on 4 vCPUs (AMD EPYC).", "r²SCAN DFPT permittivity and Born charges with their ground state (20 atoms, 36 k-points, further k-points of its own for the field's response): 9 s on 16 vCPUs (Intel Xeon).", "phono3py and FourPhonon, phonon Boltzmann transport with three-phonon scattering and randomly sampled four-phonon processes, after a fit of force constants to given forces (20 atoms, 343 three-phonon q-points): 3.2 min on 16 vCPUs (AMD EPYC).", "Together these used 5.5 vCPU-hours."]}}